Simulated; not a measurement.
{"formula": "Rb3PbGe2Cl9", "space_group": "P-3m1", "property": "spin–orbit splittings at the band edges", "method": {"name": "r²SCAN with spin–orbit coupling", "program": "dft", "known_error": "In our tests on 11 semiconductors with no atom heavier than tellurium, r²SCAN's split-off energies were typically 5% under the measured ones (in Carrier and Wei, arXiv:cond-mat/0403409), while its gaps are usually too narrow, and its spin splittings have had only one test against measurement (Sakano et al., arXiv:1205.3005)."}, "notes": ["The bands, and so the gap, were made self-consistent with spin–orbit coupling, with no atom moved.", "The crystal has an inversion, which with time reversal keeps every level twofold, so no band's spins are split.", "The remaining notes are on the crystal's structure and ground state.", "Without spin–orbit coupling, the gap in r²SCAN+rVV10 of a compound of Pb, Bi or Po can be far wider than the real one, as it is in PbTe and Bi₂Te₃.", "With spin–orbit coupling a gap in r²SCAN+rVV10 is usually too narrow, so it needn't be nearer the real one than the gap without."], "values": {"r²SCAN_gap_without_the_coupling_eV": 1.27, "r²SCAN_gap_with_the_coupling_eV": 0.66, "valence_top_at": "A", "conduction_bottom_at": "A", "valence_spin_splitting_meV": 0, "valence_spin_splitting_coefficient_α_eV_Å": 0, "conduction_split_off_energy_eV": 0.82, "conduction_spin_splitting_meV": 0, "conduction_spin_splitting_coefficient_α_eV_Å": 0}, "structure": {"cell": {"a": 7.495, "c": 9.353}, "sites": [["Rb", "1a", 0, 0, 0], ["Rb", "2d", "1/3", "2/3", 0.3052], ["Pb", "1b", 0, 0, 0.5], ["Ge", "2d", "1/3", "2/3", 0.8404], ["Cl", "3e", 0.5, 0, 0], ["Cl", "6i", 0.1721, 0.8279, 0.6805]], "relaxed_in": "r²SCAN+rVV10", "starting_structure": "a calculated one from the Alexandria database"}, "ground_state": {"method": "r²SCAN+rVV10", "program": "dft", "energy_above_hull_meV_per_atom": 64, "magnetic_order": "none"}, "notes_on_the_results": {"notes": ["Without the coupling, the conduction edge at A has three levels within 49 meV. With it, the second pair of levels there lies 808 meV higher than the first, and the third 836 meV higher. That fits one threefold level which the crystal field has split, with a split-off energy of 821 meV, though the levels' orbitals weren't examined.", "Without the coupling, the valence edge isn't a threefold level that lies clear of the other bands, so it gets no split-off energy."]}, "run_times": {"this_property": ["r²SCAN single point, 2 runs (15 atoms): 8 s (18 k-points) and 21 s (100 k-points) on 4 vCPUs (Intel Xeon).", "r²SCAN single point with band energies, 2 runs (15 atoms, 18 k-points): 8 s (bands at 3 k-points) and 32 s (bands at 24 k-points) on 4 vCPUs (Intel Xeon).", "r²SCAN+SOC single point with band energies (15 atoms, 18 k-points, with a search for the band edges over many further k-points): 13 s on 16 vCPUs (Intel Xeon).", "Together these used 8.1 vCPU-minutes."]}}